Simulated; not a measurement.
{"series": "Scattering at the faces of W (bcc), with a thin quenched layer of SiOCH", "what_changes": "the face", "about": "These values are gathered from the members' own records, and the series may have further members that aren't given here. A pair of members is compared in the methods that have both. The methods disagree on it if two put it in opposite orders, each by more than any stated margin, and it's otherwise too close to tell if one is within that margin. Signs are counted likewise. A percentage is null where the mean size is within the margin. Agreement between methods doesn't show that they're right.", "quantities": [{"quantity": "drift_lost", "methods_and_checks": ["Plane-wave PAW DFT in the DFT code gave the probabilities with which the face reflects each Bloch state at the Fermi level of a half-infinite crystal into each other one. Boltzmann's equation then gave what that costs a current along the face, with the crystal's own band velocities and one mean free path for all states. Nothing is fitted. Structures were relaxed in r²SCAN (with rVV10 under a sheet), in cells about 1 nm wide, but for steps and ordered layers. A learned potential first relaxed any defects and roughness, and annealed or melted any cover that was laid at random, which may have ordered. All methods share those structures. Faces and their endings were chosen by their geometry, and not by their energies. drift_lost is 0 for a face that keeps every electron's velocity along it, and 1 for a diffuse one, and it passes 1 where electrons are turned back. One minus it is the specularity that gives a thick film the same resistivity under Fuchs' boundary condition on this crystal's own Fermi surface. That isn't the one that the free-electron formula would fit, nor the share that keeps its wavevector. The added resistivity times the thickness is for one such face on a film that is much thicker than the mean free path, and doesn't depend on that path. Both are means over the current's directions in the face, unless one is named. A point defect's cross-section is the rise in drift_lost over the flat bare face's, times the area for each defect. The atoms are frozen. Left out are roughness on scales beyond the cell, any conduction by surface states or by a covering layer itself, collisions while an electron lingers at the face, and a thin film's own quantised bands. This method missed its lab check. The main method differed from 14 measured rises in resistivity of thin single-crystal films, of 6 elemental metals, by a factor of 1.8 on average (all too low), with a guessed roughness or cover and the other face diffuse. In the one magnet it was over fourfold too low. It differed from 12 measured effects of covering or roughening a face by a factor of 2.0 on average, and on differences between one metal's covers did hardly better than predicting none. Nearly all of those measurements are from one laboratory. No compound has a firm check. Earlier calculations of scattering at faces missed too. For adsorbates in eight small cells, a cutoff of 570 eV, a thicker slab and a denser self-consistent mesh each moved drift_lost by at most 1.5%, four times the summed k-points by at most 3% (but one bare face's by 7%), and a deeper and finer relaxation by at most 6%. Cells 1.5 times as wide moved it by at most 3% for four rough faces and by +13% for an oxidised one, and raised four lone adsorbates' cross-sections by 0 to 23%. A smearing of 0.2 eV can itself change a face's reflections. Quantum wave packets, in tight-binding models fitted to DFT, were run on wide unrelaxed films 4 to 10 nm thick, with a lifetime of 15 fs. Their rise over the bulk's resistivity was the following multiple of this model's for the same finite film: 1.07 to 1.4 for rough Cu(111) and Cu(100), 1.4 to 1.6 for rough Rh(111), 1.6 to 2.4 for rough Mo(100), 0.8 to 0.9 for flat Cu(111), 1.2 to 1.3 for flat Rh(111), and 1.6 to 1.9 for flat Mo(100). On flat Cu(100) they gave a rise of 2 to 4%, where this model gives under 0.5%."], "members": [{"member": "W(110)", "r²SCAN": 0.647, "PBEsol": 0.67, "LAK": 0.657, "PBEsol+SOC": 0.68}, {"member": "W(100)", "note": "In this cell the flat bare face is reconstructed, with its outermost atoms 0.27 Å rms off the crystal's period. It may differ in another cell or when warm. Its own record has a further doubt.", "r²SCAN": 0.801, "PBEsol": 0.805, "LAK": 0.835, "PBEsol+SOC": 0.751}], "agreement": {"margin": 0.02, "all methods": {"on_each_member's_sign": {"agree": 2, "disagree": 0}, "on_each_pair's_order": {"agree": 1, "disagree": 0}}, "PBEsol against r²SCAN": {"on_each_member's_sign": {"agree": 2, "disagree": 0}, "on_each_pair's_order": {"agree": 1, "disagree": 0}, "mean_difference": 0.0135, "mean_absolute_difference_as_percent_of_the_mean_size": 1.9, "mean_absolute_difference_in_changes_between_members_as_percent_of_their_mean_size": 12.3}, "LAK against r²SCAN": {"on_each_member's_sign": {"agree": 2, "disagree": 0}, "on_each_pair's_order": {"agree": 1, "disagree": 0}, "mean_difference": 0.022, "mean_absolute_difference_as_percent_of_the_mean_size": 3.0, "mean_absolute_difference_in_changes_between_members_as_percent_of_their_mean_size": 15.6}, "PBEsol+SOC against r²SCAN": {"on_each_member's_sign": {"agree": 2, "disagree": 0}, "on_each_pair's_order": {"agree": 1, "disagree": 0}, "mean_difference": -0.0085, "mean_absolute_difference_as_percent_of_the_mean_size": 5.7, "mean_absolute_difference_in_changes_between_members_as_percent_of_their_mean_size": 53.9}}}, {"quantity": "one face's added resistivity times the film's thickness, in µΩ cm nm", "methods_and_checks": ["Plane-wave PAW DFT in the DFT code gave the probabilities with which the face reflects each Bloch state at the Fermi level of a half-infinite crystal into each other one. Boltzmann's equation then gave what that costs a current along the face, with the crystal's own band velocities and one mean free path for all states. Nothing is fitted. Structures were relaxed in r²SCAN (with rVV10 under a sheet), in cells about 1 nm wide, but for steps and ordered layers. A learned potential first relaxed any defects and roughness, and annealed or melted any cover that was laid at random, which may have ordered. All methods share those structures. Faces and their endings were chosen by their geometry, and not by their energies. drift_lost is 0 for a face that keeps every electron's velocity along it, and 1 for a diffuse one, and it passes 1 where electrons are turned back. One minus it is the specularity that gives a thick film the same resistivity under Fuchs' boundary condition on this crystal's own Fermi surface. That isn't the one that the free-electron formula would fit, nor the share that keeps its wavevector. The added resistivity times the thickness is for one such face on a film that is much thicker than the mean free path, and doesn't depend on that path. Both are means over the current's directions in the face, unless one is named. A point defect's cross-section is the rise in drift_lost over the flat bare face's, times the area for each defect. The atoms are frozen. Left out are roughness on scales beyond the cell, any conduction by surface states or by a covering layer itself, collisions while an electron lingers at the face, and a thin film's own quantised bands. This method missed its lab check. The main method differed from 14 measured rises in resistivity of thin single-crystal films, of 6 elemental metals, by a factor of 1.8 on average (all too low), with a guessed roughness or cover and the other face diffuse. In the one magnet it was over fourfold too low. It differed from 12 measured effects of covering or roughening a face by a factor of 2.0 on average, and on differences between one metal's covers did hardly better than predicting none. Nearly all of those measurements are from one laboratory. No compound has a firm check. Earlier calculations of scattering at faces missed too. For adsorbates in eight small cells, a cutoff of 570 eV, a thicker slab and a denser self-consistent mesh each moved drift_lost by at most 1.5%, four times the summed k-points by at most 3% (but one bare face's by 7%), and a deeper and finer relaxation by at most 6%. Cells 1.5 times as wide moved it by at most 3% for four rough faces and by +13% for an oxidised one, and raised four lone adsorbates' cross-sections by 0 to 23%. A smearing of 0.2 eV can itself change a face's reflections. Quantum wave packets, in tight-binding models fitted to DFT, were run on wide unrelaxed films 4 to 10 nm thick, with a lifetime of 15 fs. Their rise over the bulk's resistivity was the following multiple of this model's for the same finite film: 1.07 to 1.4 for rough Cu(111) and Cu(100), 1.4 to 1.6 for rough Rh(111), 1.6 to 2.4 for rough Mo(100), 0.8 to 0.9 for flat Cu(111), 1.2 to 1.3 for flat Rh(111), and 1.6 to 1.9 for flat Mo(100). On flat Cu(100) they gave a rise of 2 to 4%, where this model gives under 0.5%."], "members": [{"member": "W(110)", "r²SCAN": 9.41, "PBEsol": 8.99, "LAK": 10.73, "PBEsol+SOC": 10.72}, {"member": "W(100)", "note": "In this cell the flat bare face is reconstructed, with its outermost atoms 0.27 Å rms off the crystal's period. It may differ in another cell or when warm. Its own record has a further doubt.", "r²SCAN": 15.58, "PBEsol": 13.93, "LAK": 19.13, "PBEsol+SOC": 15.18}], "agreement": {"margin": 0.3, "all methods": {"on_each_member's_sign": {"agree": 2, "disagree": 0}, "on_each_pair's_order": {"agree": 1, "disagree": 0}}, "PBEsol against r²SCAN": {"on_each_member's_sign": {"agree": 2, "disagree": 0}, "on_each_pair's_order": {"agree": 1, "disagree": 0}, "mean_difference": -1.04, "mean_absolute_difference_as_percent_of_the_mean_size": 8.3, "mean_absolute_difference_in_changes_between_members_as_percent_of_their_mean_size": 19.9}, "LAK against r²SCAN": {"on_each_member's_sign": {"agree": 2, "disagree": 0}, "on_each_pair's_order": {"agree": 1, "disagree": 0}, "mean_difference": 2.43, "mean_absolute_difference_as_percent_of_the_mean_size": 19.5, "mean_absolute_difference_in_changes_between_members_as_percent_of_their_mean_size": 36.1}, "PBEsol+SOC against r²SCAN": {"on_each_member's_sign": {"agree": 2, "disagree": 0}, "on_each_pair's_order": {"agree": 1, "disagree": 0}, "mean_difference": 0.455, "mean_absolute_difference_as_percent_of_the_mean_size": 6.8, "mean_absolute_difference_in_changes_between_members_as_percent_of_their_mean_size": 27.7}}}]}